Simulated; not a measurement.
{"title": "Further dissociation, on bare Rh(111): first WF₆ dissociates at its bond to F; and in this step the fragment gives F to the face", "sort": "further dissociation", "process": "Steps of this sort occur in chemical vapour and atomic layer deposition. These molecules and this surface are one of many combinations that were calculated for comparison, and need not be a working process.", "equation": "WF₅* → WF₄* + F*", "notation": "A star marks what is bound to the surface.", "surface": "bare Rh(111), carrying the product of WF₆ → WF₅* + F*. Its W atom is bonded to three Rh of the face's own", "molecules": ["WF₆, tungsten hexafluoride"], "series": [{"series": "on several surfaces: first WF₆ dissociates at its bond to F; and in this step the fragment gives F to the face", "what_changes": "the surface", "here": "bare Rh(111)"}, {"series": "on bare Rh(111): first WL₆ dissociates at its bond to L; and in this step the fragment gives L to the face", "what_changes": "the ligand L", "here": "F"}, {"series": "on bare Rh(111): WF₆ loses one F after another, the first as it arrives from the gas", "what_changes": "the number of ligands already lost", "here": 1}], "method": {"slab": "The slab was cut from the bulk crystal, with 4 atomic layers. The lowest 2 are held at the bulk's places. The cell has r²SCAN+rVV10's own lattice constants. For this record DFT relaxed all but the 32 held atoms of the slab's 71 (Rh₆₄WF₆), in a periodic cell of 10.71 by 10.71 Å at 120° (0.99 nm²) that is 22.5 Å high.", "dft": "Plane-wave PAW DFT in our DFT code, with a cutoff of 570 eV (around which the plane waves fade out), a 3×3 mesh of k-points centred on Γ, Gaussian smearing of 0.2 eV and a dipole correction. Structures were converged on r²SCAN+rVV10's own forces, to 0.03 eV/Å unless a doubt says otherwise, by our optimiser, in which a learned potential only chooses the next point. Each energy is then a single point with a search for lower electronic states, magnetic ones included. That search keeps the metal's magnetic order.", "search": "Paths were searched with the potential PET-MAD (PET-MAD-S 1.6, learned from r²SCAN without spin), with D3(BJ) added. From 12 choices of reacting atoms it relaxed 224 poses with the bonds half made, tried to climb from 32 of them to saddles, and drove the bonds from 20 other starts, and found 44 paths, repeats included. The choices were of these sorts: towards a Rh atom bonded to nine Rh and one W; towards a Rh atom bonded to one F, nine Rh and one W; towards a Rh atom bonded to one F and nine Rh; towards a Rh atom bonded to nine Rh. A second learned potential made 160 further searches for saddles. 9 of the lowest paths were then tried in DFT. The record gives one that runs downhill from the gas if there is one, and otherwise the lowest, preferring those without side reactions. Each saddle has a negative curvature in DFT, and was followed down on both sides. A lower path, or another reaction altogether, may exist.", "zero_point_terms": "They are harmonic, from the vibrations of 7 atoms at and around the reacting bonds, with all the others held. Each is for r²SCAN+rVV10's own states, and needn't suit a method whose value is between others."}, "known_errors": ["This sort of step hasn't been checked against measurements. Where 17 of our saddles' energies from the gas were set against experiments, mostly for small molecules on silicon and metals, r²SCAN+rVV10 was off by 0.38 eV on average (70% of their mean size), and too low in 16. On the same structures the error was 0.30 eV (55%) in rev-vdW-DF2, 0.28 eV (51%) in RPBE.", "In 97 random steps of this kind, searched with one potential, a second search with twice the tries found a path more than 0.1 eV lower, or one with no barrier, in 16, where barriers averaged 0.9 eV. Three slower ones hadn't ended, and neither search can find a mechanism that wasn't among its routes.", "On our structures, mostly of non-metals, VASP's single points repeated 133 of r²SCAN+rVV10's barriers to 0.008 eV on average (1% of their mean size), and 159 reaction energies to 0.012 eV (1%). A finer k-mesh moved such values by under 0.01 eV on average (under 1%), and by 0.17 eV at most.", "Energies are electronic ones, extrapolated to no smearing, with no zero-point, thermal or entropy terms and no spin–orbit coupling. They hold for this slab and coverage, and the slab's size wasn't varied for this case."], "doubts": ["Some of these results are doubtful; see the notes after them."], "reacting_bonds": {"site_and_mechanism": "towards a Rh atom bonded to nine Rh and one W (as the search began, since a pair that it drew together doesn't meet on the path)", "bonds_to_break": ["W65–F70"], "pairs_that_the_search_drew_together": ["F70–Rh56"]}, "outcome": "One saddle was found on the path.", "values": [{"quantity": "barrier", "definition": "The energy of the saddle less that of the surface before the step. The path itself starts 0.04 eV above the latter, and no barrier between those two was calculated.", "eV": {"r²SCAN+rVV10": 0.41, "rev-vdW-DF2": 0.44, "RPBE": 0.51}, "agreement": "The slab's 2 methods with dispersion span 0.03 eV, or 7% of r²SCAN+rVV10's value.", "zero_point_term_to_add_eV": {"r²SCAN+rVV10": -0.01}}, {"quantity": "reverse barrier", "definition": "The energy of the saddle less that of the path's end.", "eV": {"r²SCAN+rVV10": 0.33, "rev-vdW-DF2": 0.31, "RPBE": 0.43}, "agreement": "The slab's 2 methods with dispersion span 0.02 eV, or 6% of r²SCAN+rVV10's value.", "zero_point_term_to_add_eV": {"r²SCAN+rVV10": 0.0}}, {"quantity": "reaction energy", "definition": "The energy of the path's end less that of the surface before the step. It's negative where the step releases energy. The product is the minimum in which this path ends, and may not be the lowest.", "eV": {"r²SCAN+rVV10": 0.08, "rev-vdW-DF2": 0.13, "RPBE": 0.08}, "zero_point_term_to_add_eV": {"r²SCAN+rVV10": -0.01}}], "rate_constants": {"about": "log₁₀ of rates in s⁻¹ over one saddle at one site, by harmonic transition-state theory. Each takes its method's energies, and r²SCAN+rVV10's quantum vibrations of the atoms that the zero-point terms cover, with those under 50 cm⁻¹ raised to that. The spread is that of the methods with dispersion. It isn't the whole error, since tunnelling, other paths, anharmonic motion and the other atoms' entropy are left out. None is given where a barrier is too low for the theory, or from a molecule that the method binds by under 3kT. They haven't been checked against measurements, and aren't rates of growth or etching.", "tables": [{"of": "From the surface before the step over the saddle.", "rates": [{"celsius": 100, "log10_per_second": {"r²SCAN+rVV10": 7.2, "rev-vdW-DF2": 6.8, "RPBE": 5.8}, "spread_in_decades": 0.4}, {"celsius": 200, "log10_per_second": {"r²SCAN+rVV10": 8.4, "rev-vdW-DF2": 8.0, "RPBE": 7.3}, "spread_in_decades": 0.4}, {"celsius": 300, "log10_per_second": {"r²SCAN+rVV10": 9.2, "rev-vdW-DF2": 8.8, "RPBE": 8.2}, "spread_in_decades": 0.4}, {"celsius": 400, "log10_per_second": {"r²SCAN+rVV10": 9.7, "rev-vdW-DF2": 9.4, "RPBE": 8.9}, "spread_in_decades": 0.3}]}, {"of": "Backwards from the path's end over the saddle.", "rates": [{"celsius": 100, "log10_per_second": {"r²SCAN+rVV10": 8.0, "rev-vdW-DF2": 8.2, "RPBE": 6.6}, "spread_in_decades": 0.2}, {"celsius": 200, "log10_per_second": {"r²SCAN+rVV10": 9.0, "rev-vdW-DF2": 9.1, "RPBE": 7.8}, "spread_in_decades": 0.1}, {"celsius": 300, "log10_per_second": {"r²SCAN+rVV10": 9.6, "rev-vdW-DF2": 9.7, "RPBE": 8.6}, "spread_in_decades": 0.1}, {"celsius": 400, "log10_per_second": {"r²SCAN+rVV10": 10.0, "rev-vdW-DF2": 10.1, "RPBE": 9.2}, "spread_in_decades": 0.1}]}]}, "notes": ["A separate search over sites and conformers found no product of this equation alone that lies more than 0.05 eV below this path's.", "In rev-vdW-DF2 the atoms' moments differ much from r²SCAN+rVV10's in the surface before the step, the saddle and the path's end.", "In RPBE the atoms' moments differ much from r²SCAN+rVV10's in the surface before the step, the saddle and the path's end."], "states": {"about": "All of these are r²SCAN+rVV10's, unless a key names another method. An atom's number is its place in the cell, and a bonded neighbour is any atom within about 1.3 times the sum of the covalent radii, which at a saddle can be a mere contact. Energies count from the surface before the step, with any arriving gas far away. An imaginary wavenumber is from DFT's curvature along a direction that the optimiser's model gave, so its size is a lower limit. Atoms' moments are Hirshfeld's. A d band's centre is taken from 10 eV below the Fermi level to 5 eV above. The dipole is the whole cell's, and is positive where its positive end is on top.", "in_order": [{"state": "the surface before the step", "is": "a minimum", "energy_eV": 0.0, "lengths_Å": {"W65–F70": 1.84, "F70–Rh56": 3.17}, "bonded_neighbours_Å": {"Rh56": "W65 2.32, 9 Rh at 2.69 to 2.83", "W65": "F70 1.84, F71 1.85, F66 1.89, F68 1.95, F69 1.96, Rh56 2.32", "F70": "W65 1.84"}, "bader_charges_e": {"Rh56": -0.33, "W65": 2.92, "F70": -0.61}, "moments_muB": {"cell": 1.57, "Rh56": -0.07, "W65": 0.02, "F70": 0.0}, "work_function_eV": 6.23, "d_band_centres_from_the_fermi_level_eV": {"Rh56": -2.38, "W65": -1.7}, "cell's_moment_by_method_muB": {"r²SCAN+rVV10": 1.6, "rev-vdW-DF2": 0.0, "RPBE": 0.0}, "dipole_e_Å": -0.55}, {"state": "the path's start", "is": "a minimum", "energy_eV": 0.04, "lengths_Å": {"W65–F70": 2.01, "F70–Rh56": 2.89}, "other_bonds_since_the_reactants": "Rh51–F70 formed, and Rh57–F69 parted"}, {"state": "the saddle", "is": "a saddle", "energy_eV": 0.41, "lengths_Å": {"W65–F70": 2.63, "F70–Rh56": 2.83}, "imaginary_wavenumber_per_cm": 112, "bonded_neighbours_Å": {"Rh56": "W65 2.27, 9 Rh at 2.69 to 2.77", "W65": "F66 1.84, F71 1.84, F69 1.88, F68 1.89, Rh56 2.27", "F70": "Rh51 2.18, Rh52 2.23"}, "bader_charges_e": {"Rh56": -0.28, "W65": 2.69, "F70": -0.66}, "moments_muB": {"cell": 1.68, "Rh56": -0.07, "W65": 0.02, "F70": -0.01}, "work_function_eV": 5.79, "dipole_e_Å": -0.31, "other_bonds_since_the_reactants": "Rh51–F70 and Rh52–F70 formed, and Rh57–F69 parted"}, {"state": "the path's end", "is": "a minimum", "energy_eV": 0.08, "lengths_Å": {"W65–F70": 4.4, "F70–Rh56": 4.31}, "bonded_neighbours_Å": {"Rh56": "W65 2.25, 9 Rh at 2.68 to 2.82", "W65": "F66 1.85, F71 1.85, F69 1.86, F68 1.87, Rh56 2.25", "F70": "Rh63 2.20, Rh51 2.21, Rh62 2.24"}, "bader_charges_e": {"Rh56": -0.33, "W65": 2.65, "F70": -0.63}, "moments_muB": {"cell": 2.0, "Rh56": -0.07, "W65": 0.02, "F70": -0.02}, "work_function_eV": 5.74, "dipole_e_Å": -0.29, "other_bonds_since_the_reactants": "Rh51–F70, Rh62–F70 and Rh63–F70 formed, and Rh57–F69 and Rh60–F68 parted"}]}, "structures": {"about": "Positions in Å of the reacting groups and the atoms that hold them, with the vacuum along +z. The slab is periodic in its plane, so two bonded atoms may be printed a cell apart. The minima and saddles are r²SCAN+rVV10's.", "the path's start": "Rh51 2.68 1.55 12.54; Rh52 1.32 3.88 12.49; Rh56 4.01 3.87 12.65; Rh62 1.34 -0.78 12.50; Rh63 0.00 1.55 12.49; W65 4.12 3.71 14.96; F66 4.78 2.55 16.25; F68 6.10 3.74 14.65; F69 4.53 5.43 15.50; F70 3.08 2.01 14.66; F71 2.44 4.24 15.53", "the saddle": "Rh51 2.64 1.53 12.53; Rh52 1.31 3.85 12.53; Rh56 4.03 3.88 12.65; Rh62 1.34 -0.78 12.49; Rh63 -0.02 1.53 12.48; W65 4.25 3.98 14.91; F66 4.16 2.33 15.70; F68 6.11 3.66 15.01; F69 4.88 5.74 15.14; F70 2.05 2.69 14.28; F71 2.76 4.66 15.75", "the path's end": "Rh51 2.68 1.55 12.51; Rh52 1.32 3.89 12.49; Rh56 4.01 3.87 12.71; Rh62 1.34 -0.81 12.51; Rh63 -0.02 1.56 12.51; W65 4.25 3.96 14.95; F66 4.02 2.23 15.55; F68 6.08 3.69 15.23; F69 4.62 5.74 15.36; F70 1.32 0.79 14.08; F71 2.55 4.30 15.60"}, "notes_on_the_results": {"doubts": ["In r²SCAN+rVV10 this slab is slightly lower with weak magnetic moments, which are probably an artefact of the functional."]}, "run_times": ["search for the lowest product with the learned potential PET-MAD and D3(BJ), 2 runs (71 atoms): 334 to 482 s each on 16 vCPUs (AMD EPYC, Intel Xeon).", "first guesses at the step's saddles with the learned potential PET-MAD and D3(BJ), 2 runs (71 atoms): 405 to 423 s each on 16 vCPUs (AMD EPYC).", "relaxations with a learned potential, and not DFT, 2 runs (71 atoms): 20 to 58 s each on one shared H100.", "checks of the proposed structures with the learned potential PET-MAD and D3(BJ), 3 runs (71 atoms): 17 to 70 s each on 8 vCPUs (AMD EPYC, Intel Xeon).", "r²SCAN+rVV10 relaxation in our DFT code, with the learned potential PET-MAD choosing the steps, 11 runs (64 to 71 atoms): 209 to 8,491 s each on 16 vCPUs (AMD EPYC, AMD EPYC 9755, Intel Xeon).", "r²SCAN+rVV10 single point in our DFT code, with a search for lower electronic states, 14 runs (64 to 71 atoms): 457 to 1,966 s each on 16 vCPUs (AMD EPYC, Intel Xeon).", "r²SCAN+rVV10 relaxation of a molecule in our DFT code, with the learned potential PET-MAD choosing the steps (7 atoms): 19 s on 8 vCPUs (AMD EPYC).", "r²SCAN+rVV10 single point of a molecule in our DFT code, with a search for lower electronic states (7 atoms): 31 s on 8 vCPUs (AMD EPYC).", "search for the step's paths with the learned potential PET-MAD and D3(BJ) (71 atoms): 3,188 s on 16 vCPUs (AMD EPYC).", "searches for saddles and their ends with a learned potential, and not DFT, 3 runs (71 atoms): 9 to 130 s each on one shared H100.", "turning groups about their bonds, with no energies: 5 s on 4 vCPUs (AMD EPYC).", "r²SCAN+rVV10 search for saddles and their ends in our DFT code, with the learned potential PET-MAD choosing the steps (71 atoms): 19,379 s on 16 vCPUs (AMD EPYC).", "rev-vdW-DF2 single point in our DFT code, with a search for lower electronic states (71 atoms): 298 s on 16 vCPUs (AMD EPYC).", "RPBE single point in our DFT code, with a search for lower electronic states (71 atoms): 299 s on 16 vCPUs (AMD EPYC).", "rev-vdW-DF2 single points on 2 structures in our DFT code, with a search for lower electronic states (71 atoms): 854 s on 16 vCPUs (Intel Xeon).", "RPBE single points on 2 structures in our DFT code, with a search for lower electronic states (71 atoms): 598 s on 16 vCPUs (AMD EPYC).", "r²SCAN+rVV10 force constants by finite differences in our DFT code, 3 runs (71 atoms): 3,631 to 4,747 s each on 16 vCPUs (AMD EPYC)."]}